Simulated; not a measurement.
{"formula": "K5Eu2Si4O13F", "space_group": "P2_1/m", "property": "relaxed structure and formation energy", "method": {"name": "r²SCAN", "program": "dft", "known_error": "On oxides and halides in our tests, it missed measured formation enthalpies by 0.07 eV per atom and volumes by 1% on average. Its competing phases and elements may have used any of our builds. Put on one zero, their energies agreed within 0.13 meV per atom in nine of ten, but about one magnetic run in fifty ended in another state."}, "notes": ["A learned potential took the relaxation's first steps, and DFT finished it. No distortion of lower symmetry was looked for, except any that an order of spins or orbitals brings, so the crystal may be unstable against one.", "The hull is built from a list of measured and predicted phases of these elements, in the same method. Most of those were relaxed by a learned potential and then loosely by DFT, which in a few left the potential's cell as it was.", "A label such as K1 counts that element's sites, in the structure's order.", "Our list of phases has no other structure of this formula, so none was compared.", "r²SCAN puts Eu's filled 4f levels too high, which narrows the gap of a compound of divalent Eu or closes it, and its volume can be 5% too small. It also binds trivalent Eu too weakly, by about 0.6 eV for each Eu atom beyond its usual error, in our test against measurement.", "Beside the open 4f shell of trivalent Ce, Eu or Yb, the gap in r²SCAN usually opens at the 4f levels, and was 4 to 8 times too narrow in our tests on five oxides.", "r²SCAN can choose the wrong magnetic order, or give one to a crystal that really has none."], "caution": "Some of these results are doubtful; see the notes after them.", "structure": {"cell": {"a": 7.163, "b": 5.852, "c": 18.203, "beta": 92.39}, "sites": [["K", "2e", 0.0239, 0.25, 0.25], ["K", "2e", 0.2908, 0.25, 0.683], ["K", "2e", 0.299, 0.25, 0.494], ["K", "2e", 0.6293, 0.25, 0.8037], ["K", "2e", 0.768, 0.25, 0.0103], ["Eu", "2e", 0.0963, 0.25, 0.869], ["Eu", "2e", 0.8278, 0.25, 0.6091], ["Si", "2e", 0.2152, 0.25, 0.0772], ["Si", "2e", 0.4647, 0.25, 0.3257], ["Si", "2e", 0.5817, 0.25, 0.1693], ["Si", "2e", 0.8336, 0.25, 0.416], ["O", "2e", 0.1844, 0.25, 0.9883], ["O", "2e", 0.4299, 0.25, 0.2351], ["O", "2e", 0.4472, 0.25, 0.0933], ["O", "2e", 0.6922, 0.25, 0.3399], ["O", "2e", 0.7128, 0.25, 0.4894], ["O", "4f", 0.0461, 0.5187, 0.5921], ["O", "4f", 0.1295, 0.0202, 0.1126], ["O", "4f", 0.2959, 0.5198, 0.8265], ["O", "4f", 0.3791, 0.0173, 0.3557], ["F", "2e", 0.9572, 0.25, 0.7411]], "relaxed_in": "r²SCAN", "before_relaxation": {"source": "a measured one from the Crystallography Open Database", "space_group": "P2_1/m", "cell": {"a": 7.185, "b": 5.798, "c": 18.168, "beta": 92.25}, "sites": [["K", "2e", 0.0241, 0.25, 0.2509], ["K", "2e", 0.2959, 0.25, 0.6866], ["K", "2e", 0.3091, 0.25, 0.4977], ["K", "2e", 0.6324, 0.25, 0.8047], ["K", "2e", 0.7534, 0.25, 0.0091], ["Eu", "2e", 0.0982, 0.25, 0.8706], ["Eu", "2e", 0.8339, 0.25, 0.6096], ["Si", "2e", 0.2145, 0.25, 0.0769], ["Si", "2e", 0.4596, 0.25, 0.3265], ["Si", "2e", 0.5807, 0.25, 0.1699], ["Si", "2e", 0.8315, 0.25, 0.4157], ["O", "2e", 0.1938, 0.25, 0.9885], ["O", "2e", 0.4317, 0.25, 0.2363], ["O", "2e", 0.4436, 0.25, 0.0951], ["O", "2e", 0.6842, 0.25, 0.3427], ["O", "2e", 0.718, 0.25, 0.4916], ["O", "4f", 0.0502, 0.5192, 0.5944], ["O", "4f", 0.1271, 0.0195, 0.111], ["O", "4f", 0.2978, 0.52, 0.8274], ["O", "4f", 0.3723, 0.0175, 0.3548], ["F", "2e", 0.9605, 0.25, 0.7427]]}}, "values": {"formation_energy_eV_per_atom": -2.883, "energy_above_hull_meV_per_atom": 0, "cohesive_energy_eV_per_atom": 5.49, "band_gap_eV": 0.54, "gap_is_direct": true, "least_direct_gap_eV": 0.54, "density_g_per_cm3": 3.65, "volume_Å3_per_atom": 15.25, "magnetic_order": "ferromagnetic", "kind_of_order_is_decided_in_this_method": false, "net_moment_μB_per_formula_unit": 12.0, "dimensions_of_bonding": 3, "is_polar": false, "nearest_neighbours_Å": {"Si–O": 1.6, "Eu–O": 2.24, "Eu–F": 2.49, "K–F": 2.65, "K–O": 2.75}, "neighbours": {"K1": "10 O at 2.93 to 3.41 Å, 2 F at 2.93 Å and 4 Si at 3.37 to 3.48 Å [KO₁₀F₂ cuboctahedron]", "K2": "1 F at 2.65 Å and 8 O at 2.84 to 3.05 Å", "K3": "9 O at 2.94 to 3.17 Å", "K4": "1 F at 2.65 Å, 8 O at 2.75 to 3.30 Å and 1 K at 3.20 Å [2 more O at 3.53 Å]", "K5": "10 O at 2.80 to 3.40 Å and 4 Si (1 at 3.24, 2 at 3.34 and 1 at 3.38 Å) [2 more O at 3.77 Å]", "Eu1 and Eu2": "5 O at 2.24 to 2.30 Å and 1 F at 2.49 to 2.54 Å [EuO₅F octahedron, angles 83 to 100°]", "Si1, Si2, Si3 and Si4": "4 O at 1.60 to 1.68 Å [SiO₄ tetrahedron, angles 103 to 117°]", "O1 and O5": "1 Si at 1.62 Å, 1 Eu at 2.24 to 2.30 Å and 3 K at 2.94 to 3.03 Å", "O2 and O4": "2 Si at 1.64 to 1.68 Å (130 to 134° apart) and 3 K at 2.93 to 3.04 Å", "O3": "2 Si at 1.65 and 1.68 Å (133° apart) and 1 K at 2.80 Å", "O6, O8 and O9": "1 Si at 1.60 to 1.61 Å, 1 Eu at 2.25 to 2.29 Å and 4 K at 2.84 to 3.41 Å", "O7": "1 Si at 1.62 Å, 1 Eu at 2.30 Å and 4 K (3 at 2.75 to 2.97 and 1 at 3.40 Å)", "F": "2 Eu at 2.49 and 2.54 Å and 4 K (2 at 2.65 and 2 at 2.93 Å)"}, "shortest_distances_of_other_pairs_Å": {"Si–Si": 3.0, "K–Eu": 3.5, "Eu–Si": 3.52}, "lowest_mixture_of_other_formulas": [{"formula": "K3EuSi2O7", "space_group": "P6_3/mmc", "share_of_atoms": 0.53, "formation_energy_eV_per_atom": -2.781, "structure_is_by_analogy": true}, {"formula": "K9Eu3Si12O32F2", "space_group": "P-1", "share_of_atoms": 0.312, "formation_energy_eV_per_atom": -2.934, "structure_is_from": "the Materials Project"}, {"formula": "Eu5Si3O13", "space_group": "P6_3/m", "share_of_atoms": 0.097, "formation_energy_eV_per_atom": -3.287, "structure_is_from": "the Materials Project"}, {"formula": "KF", "space_group": "Fm-3m", "share_of_atoms": 0.059, "formation_energy_eV_per_atom": -2.929, "structure_is_from": "the Materials Project"}, {"formula": "O2", "space_group": "C2/m", "share_of_atoms": 0.002, "formation_energy_eV_per_atom": -0.028, "structure_is_from": "the Materials Project"}], "energy_above_that_mixture_meV_per_atom": -2}, "measured": ["Measured at an unlisted temperature: a = 7.185 Å, b = 5.798 Å, c = 18.168 Å and β = 92.25° (Chiang et al., Inorganic Chemistry, 2007; COD 4308061). The relaxed volume is 0.8% larger. In the measured cell, the relaxed fractional coordinates put every atom within 0.11 Å of its measured place.", "Measured: volume 15.13 Å³/atom (293 K, diffraction)."], "notes_on_the_results": {"notes": ["The lowest orders that were compared lie within 1 meV per magnetic atom of each other, so in this method the crystal would order only below about 10 K, if at all, unless other pairs of spins couple more strongly.", "Through its 5 O and 1 F, each Eu shares corners with 1 Eu (Eu–F–Eu 178°) and 5 Si. Through their 4 O, Si1 and Si4 each share corners with 3 Eu and 1 Si (Si–O–Si 133 to 134°). Through their 4 O, Si2 and Si3 each share corners with 2 Eu and 2 Si (Si–O–Si 130 to 134°). That count leaves out K.", "The formation energy is relative to bcc K, distorted bcc Eu (antiferromagnetic in r²SCAN), diamond Si, O₂ molecules and F₂ molecules.", "The relaxed crystal is itself among the listed phases, one from the Materials Project, and the Materials Project or the COD lists a sample in its space group.", "Its Eu has a moment of about 6 μB, which marks it as trivalent, or nearly so. The real trivalent ion has no moment in its ground state, since its orbital moment, which is left out here, cancels its spin. r²SCAN also puts its one empty majority-spin 4f level at or just above the Fermi level, which closes any real gap or makes it far too narrow.", "The magnetic order is undecided, since the lowest states are too close to rank with confidence.", "The band gap is direct, at Γ. Both edges of the gap belong to the majority spin. The conduction bands are as low at the zone-boundary point k = (0.5, 0, 0), to within 0.01 eV. Here k is in the reciprocal axes of the conventional cell."]}, "run_times": {"relaxation_and_ground_state": ["The learned potential PET-OMat, first guess at the structure, which DFT may not use (50 atoms): 17 s on 4 vCPUs (AMD EPYC).", "r²SCAN single point, 32 runs (spin-polarised): from 23 s (50 atoms, 12 k-points) to 87 s (50 atoms, 60 k-points) on 16 vCPUs, summing to 25 min.", "r²SCAN relaxation (50 atoms, 24 k-points, spin-polarised, 8 steps): 69 s on 16 vCPUs (Intel Xeon).", "r²SCAN single point with band energies, 2 runs (50 atoms, 60 k-points, spin-polarised): 86 s (bands at 25 k-points) and 1.9 min (bands at 71 k-points) on 16 vCPUs (AMD EPYC).", "Together these used 7.8 vCPU-hours."]}}